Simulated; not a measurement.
{"film": "amorphous Ga–Zn oxide (Ga:Zn = 1:2)", "defect": "an oxygen vacancy", "method": "Plane-wave PAW DFT in VASP 6.6.1, with the potentials In_d, Ga_d_GW, Zn, O and H, at 450 eV, in a periodic amorphous cell of about 72 metal atoms, made self-consistent at the one k-point (¼, ¼, ¼). Each run begins with a rough one in PBEsol, which in a charged cell gives a BRMIX warning, as it starts from neutral atoms. Every run is a single point at a structure that r²SCAN relaxed in our DFT code, in a cell that a learned potential had quenched. A defect's structure is a minimum from a search about one site. It needn't be the lowest there, nor its charge the stable one. The cell has one defect for about 100 O, and a uniform background cancels any charge. Its O are matched to the perfect film's by the least movement, which also names any vacant site, and a distance from the defect is from the nearest of that site and its H. r²SCAN and LAK are meta-GGAs, and HSE06 is a screened hybrid. A shift is a core electron's binding energy, as XPS sees it, less its element's mean in the perfect cell. An initial-state shift has no hole, and is that of the depth of r²SCAN's 1s level, for the metals too. A shift with the hole comes from the cost in total energy of taking an electron from one atom's O 1s, In 3d, Ga 2p or Zn 2p shell and out of the cell, while the valence electrons relax, without spin, and the atoms and the other core electrons are held. That cost less the 1s level's depth is set against its mean over eight O, or two atoms of that metal, drawn at random from the perfect cell, and the difference is added to the initial-state shift. A defect's cell is aligned with the perfect one on the levels of the half of the atoms that lie furthest from the defect. The atoms described are any hydroxyl's O, the nearest metal to any H on metal and, where electrons are trapped, the nearby metal or pair of metals whose spheres gain most s electrons in r²SCAN. Beside an H, those must also match the metals that hold the electrons in our DFT code. If that leaves no O or no metal, the most changed one is added, which is that within 4 Å whose 1s level the defect moves most, up or down. In, Ga and Zn count as bonded to O within 2.65, 2.35 and 2.5 Å, and to H within 2.45, 2.2 and 2.25, and H to O within 1.3.", "film's_making": "The film is modelled by 7 cubic, periodic and stoichiometric cells of 156 atoms, with no surface and no hydrogen of their own. A learned potential cooled each from a melt, at 30 K/ps from 1,900 to 700 K, at no pressure. Most compositions were cooled more slowly, but those like this one then tend to crystallise. 1 more of this film's cells was dropped for beginning to crystallise. r²SCAN relaxed the cells to zero pressure, though a cube keeps a shear stress of about 1 GPa, and aged them: it put a vacancy (neutral, and +2) or a proton at each O, or a hydride beside each metal atom, relaxed, undid that and relaxed again, and kept any form that was over 0.04 eV lower with no O–O or metal–metal bond. A wider search can still find lower ones. A sputtered or ALD film isn't made so, and its structure may differ.", "known_errors": "An initial-state shift can have the wrong sign beside a defect: in our first 450 or so defects, r²SCAN's hole added 0.4 to 1.0 eV at a hydroxyl, and took 0.3 to 1.0 eV from a metal with trapped electrons, 0.2 ± 0.1 from a hydride's metal and 0.1 ± 0.2 from an O beside a vacancy. Beside a charged defect that was alone, with no free carriers, the shifts would be roughly 0.2 eV higher for each positive charge and lower for each negative one, which can be 100% of them, and that isn't added. The few drawn atoms leave the zero of the shifts with a hole unsure by about 0.04 eV, or 8% of a shift of 0.5 eV. In five defects' cells, a cutoff of 600 eV or four k-points moved r²SCAN's shifts by at most 0.01 eV, or 2% of their mean size. Between gases, such shifts were within about 5% of those of PySCF with all electrons, though each metal had only two or three gases. No larger cell was tried, and no second code has repeated a film.", "lab_check": "Against hydroxyls' measured O 1s shifts in eight crystalline hydroxides and oxyhydroxides, r²SCAN's were 14% (0.16 eV) off on average, mostly too small, which passes our bar of 25%. LAK's and HSE06's were 12% off. In amorphous InGaZnO₄, ZnGa₂O₄ and ZnAl₂O₄, seven separations of O 1s from a metal's line, less the same in that metal's own oxide, were 92% (0.23 eV) off in r²SCAN, which misses that bar, though the sources themselves scatter by 0.1 to 0.3 eV. The shifts of metal–metal bonds in GaSe and InSe had the right sign and were 33% too small, but are too few for a test. No shift at a vacancy or a hydride was checked.", "series": "XPS shifts: oxygen vacancies in amorphous Ga–Zn oxide (Ga:Zn = 1:2)", "cell": {"name": "cell 3, site 113", "atoms_with_no_defect": "Ga24 Zn48 O84", "side_Å": 12.61, "film's_density_g/cm³": 5.14}, "charge": "0", "metals_about_the_vacant_site_in_the_perfect_film": "GaZn3", "atoms_within_4_Å_of_the_defect_or_described_below,_by_their_numbers_in_this_cell,_xyz_in_Å": "the vacant site: 0.00 0.00 0.00; Zn 54: 0.11 0.16 1.68; Zn 36: -1.10 -1.42 0.34; Zn 30: 1.42 -1.20 0.02; O 102: -1.42 1.39 1.94; O 108: -2.00 -1.59 -1.36; O 138: 1.33 -1.96 -1.77; O 134: 1.20 2.18 1.61; O 91: 1.01 1.55 -2.34; Ga 0: -0.55 2.33 -1.80; O 118: 3.06 -0.17 -0.12; Zn 63: 2.66 1.10 -1.42; Ga 19: -0.51 2.89 1.51; O 129: -2.10 1.38 -2.17; O 125: -2.80 -1.14 1.42; O 82: -0.67 3.29 -0.26; O 145: 0.37 -0.48 3.45; Ga 12: -2.13 -0.42 -2.77; O 83: 2.06 -2.47 1.45; Zn 60: -0.27 -2.40 -2.59; Ga 22: -3.05 0.57 2.03; O 139: -1.41 -3.38 0.95; Zn 25: 0.44 -3.51 1.59; O 106: -0.64 -0.72 -3.82", "about_this_form": ["The film doesn't go back once this defect is undone, so its changes include a lasting rearrangement."], "atoms": [{"line": "O 1s of atom 83", "is": "the most changed O within 4 Å", "neighbours_(and_how_many_O_each_metal_has)": "Zn at 1.92 Å (4 O), Zn at 1.93 Å (4 O), Zn at 2.02 Å (3 O), Zn at 2.06 Å (5 O)", "from_the_defect_Å": 3.53, "in_the_perfect_film": "Zn at 1.94 Å (4 O), Zn at 1.95 Å (4 O), Zn at 1.96 Å (4 O), Zn at 2.10 Å (5 O)", "moved_from_there_Å": 0.23, "initial-state_shift_in_r²SCAN_eV": -0.46, "of_which_the_change_from_the_perfect_film_eV": -0.47, "shift_with_the_hole_eV": {"r²SCAN": -0.75, "LAK": -0.81, "HSE06": -0.82}}, {"line": "Zn 2p of atom 36", "is": "a metal with a share of the trapped electrons", "neighbours": "O at 1.93, 2.03 and 2.07 Å; nearest metal Zn at 2.40 Å", "from_the_defect_Å": 1.83, "in_the_perfect_film": "O at 1.92, 1.93, 1.99 and 2.05 Å; nearest metal Zn at 2.78 Å", "moved_from_there_Å": 0.29, "s_electrons_gained_in_r²SCAN": 0.08, "initial-state_shift_in_r²SCAN_eV": 0.58, "of_which_the_change_from_the_perfect_film_eV": 0.34, "shift_with_the_hole_eV": {"r²SCAN": -0.15, "LAK": -0.18, "HSE06": -0.22}}, {"line": "Zn 2p of atom 54", "is": "a metal with a share of the trapped electrons", "neighbours": "O at 1.90, 1.99 and 2.29 Å; nearest metal Zn at 2.40 Å", "from_the_defect_Å": 1.69, "in_the_perfect_film": "O at 1.84, 1.96, 1.97 and 2.17 Å; nearest metal Ga at 2.71 Å", "moved_from_there_Å": 0.4, "s_electrons_gained_in_r²SCAN": 0.07, "initial-state_shift_in_r²SCAN_eV": 0.64, "of_which_the_change_from_the_perfect_film_eV": 0.34, "shift_with_the_hole_eV": {"r²SCAN": -0.06, "LAK": -0.07, "HSE06": -0.11}}], "other_atoms_within_4_Å": {"columns": "the atom (and its neighbours), its distance from the defect in Å, its initial-state shift in r²SCAN, and the change in that from the perfect film, in eV", "rows": ["Zn 30 (3 O, was 4 O) 1.86 0.17 0.53", "O 102 (Ga2Zn) 2.78 -0.23 -0.02", "O 108 (GaZn3) 2.89 -0.25 -0.25", "O 138 (GaZn2) 2.96 -0.53 -0.12", "O 134 (GaZn3) 2.96 0.08 -0.06", "O 91 (GaZn3) 2.98 0.09 -0.09", "Ga 0 (4 O) 3.00 0.31 -0.14", "O 118 (Zn3) 3.07 -0.82 -0.08", "Zn 63 (4 O) 3.21 0.30 -0.04", "Ga 19 (4 O) 3.30 -0.15 -0.18", "O 129 (Ga3) 3.32 0.97 0.06", "O 125 (GaZn3, was GaZn2) 3.34 -0.30 -0.01", "O 82 (Ga2Zn) 3.37 -0.11 -0.22", "O 145 (GaZn2) 3.50 -0.91 -0.34", "Ga 12 (4 O) 3.52 -0.01 -0.08", "Zn 60 (4 O) 3.54 -0.13 -0.15", "Ga 22 (4 O) 3.70 -0.30 0.01", "O 139 (Zn4) 3.79 -0.35 -0.22", "Zn 25 (4 O) 3.88 -0.20 -0.08", "O 106 (GaZn3) 3.94 0.08 -0.19"]}, "initial-state_shifts_in_r²SCAN_of_the_cell's_83_O": {"mean_change_from_the_perfect_film_of_the_13_within_4_Å_eV": -0.16, "greatest_eV": {"here": 0.97, "at_the_same_sites_in_the_perfect_film": 0.91}, "number_over_+0.8_eV": {"here": 3, "at_the_same_sites_in_the_perfect_film": 3}}, "mean_seconds_for_one_hole_on_16_vCPUs,_with_the_last_two_starting_from_r²SCAN's_orbitals": {"the start in PBEsol": 208, "r²SCAN": 264, "LAK": 261, "HSE06": 2162}, "run_times": ["r²SCAN ground state, with core levels and field gradients, in VASP, 2 runs (155 to 156 atoms): 359 to 485 s each on 16 vCPUs (AMD EPYC, Intel Xeon).", "single points with a core hole in r²SCAN, then LAK, then HSE06, in VASP, 3 runs (155 atoms): 2,509 to 3,173 s each on 16 vCPUs (AMD EPYC, Intel Xeon).", "LAK ground state, with core levels and field gradients, in VASP (155 atoms): 403 s on 16 vCPUs (Intel Xeon).", "HSE06 ground state, with core levels and field gradients, in VASP (155 atoms): 2,403 s on 16 vCPUs (Intel Xeon)."]}